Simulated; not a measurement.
{"formula": "SrPdF5", "space_group": "C2/c", "property": "electronic permittivity and Born charges", "method": {"name": "HSE06 perturbation theory, with the ions held, on the structure from r²SCAN, in its magnetic order", "program": "dft", "known_error": "In our tests of HSE06 on 15 magnetic insulators, beside four in which it gave no value or didn't finish, the electronic permittivity was typically 6% from the measured one, and no crystal's mean error was much over 10%, except in two compounds of Eu, whose values were 20 and 51% too high, but no tested crystal had a moment on a 4d or 5d metal."}, "notes": ["The indices and the reflectance, at normal incidence, hold well below the gap and above the vibrations, and the polarisability is by Clausius and Mossotti's relation. A single permittivity is a mean over directions, and the single index and the reflectance follow from the mean electronic permittivity. The principal indices are listed lowest first, and the birefringence is their spread.", "Tensors have x along a and y in the plane of a and b, and a Born tensor is that of the atom at its site's listed position, with a row for each direction of the field. An element's sites are numbered in the structure's order.", "The structure's stability wasn't tested in HSE06.", "The remaining notes are on the crystal's structure and ground state.", "r²SCAN can choose the wrong magnetic order, or give one to a crystal that really has none."], "caution": "Some of these results are doubtful; see the notes after them.", "values": {"electronic_permittivity": 2.71, "refractive_index": 1.65, "principal_refractive_indices": [1.535, 1.547, 1.836], "birefringence": 0.302, "reflectance_below_the_gap": 0.06, "electronic_polarisability_Å3_per_formula_unit": 10.3, "electronic_permittivity_tensor": [[2.58, 0, -0.39], [0, 2.36, 0], [-0.39, 0, 3.18]], "born_charges_e": [{"site": "Sr", "mean": 2.65, "tensor": [[2.76, 0, 0.16], [0, 2.7, 0], [0.17, 0, 2.5]]}, {"site": "Pd", "mean": 2.98, "tensor": [[2.99, -0.23, -0.05], [-0.09, 2.87, 0.11], [-0.06, 0.35, 3.08]]}, {"site": "F1", "mean": -1.29, "tensor": [[-0.84, 0, 0.85], [0, -0.88, 0], [0.85, 0, -2.15]]}, {"site": "F2", "mean": -1.1, "tensor": [[-0.56, -0.1, 0.21], [-0.09, -1.87, 0.15], [0.2, 0.14, -0.87]]}, {"site": "F3", "mean": -1.07, "tensor": [[-1.9, -0.12, -0.68], [-0.09, -0.47, -0.03], [-0.69, -0.03, -0.85]]}]}, "structure": {"cell": {"a": 9.561, "b": 6.575, "c": 8.405, "beta": 116.18}, "sites": [["Sr", "4e", 0, 0.4534, 0.25], ["Pd", "4a", 0, 0, 0], ["F", "4e", 0, 0.0707, 0.25], ["F", "8f", 0.0079, 0.2987, 0.9771], ["F", "8f", 0.2248, 0.0136, 0.6141]], "relaxed_in": "r²SCAN", "starting_structure": "a calculated one from the Alexandria database"}, "ground_state": {"method": "r²SCAN", "program": "dft", "energy_above_hull_meV_per_atom": 27, "magnetic_order": "antiferromagnetic"}, "notes_on_the_results": {"notes": ["Where the gap without exact exchange is narrow or closed, as it is here, HSE06's electronic permittivity can be far off.", "The remaining notes are on the crystal's structure and ground state.", "Without a U, the gap in r²SCAN of a compound with moments on an open d shell can be several times too narrow."]}, "run_times": {"this_property": ["HSE06 single point (14 atoms, 45 k-points, spin-polarised): 49 s on 16 vCPUs (AMD EPYC).", "HSE06 DFPT permittivity and Born charges with their ground state (14 atoms, 45 k-points, further k-points of its own for the field's response, spin-polarised): 9.3 min on 32 vCPUs (AMD EPYC).", "Together these used 5.2 vCPU-hours."]}}